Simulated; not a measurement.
{"formula": "ZnCr2Se4", "space_group": "Fd-3m", "property": "infrared spectrum", "method": {"name": "r²SCAN, from the harmonic vibrations at Γ and the Born charges, with those charges from Berry phases, and with the electronic permittivity in HSE06", "program": "dft", "known_error": "In our tests of r²SCAN on 200 measured infrared and Raman lines of 41 crystals, half of the frequencies were within 1.6% and nine in ten within 7%, soft ones worst, but no intensity was compared with a measurement; none of those tests was on a magnet."}, "notes": ["In our tests HSE06's electronic permittivity was 5% below the measured one in MnO, and 7 to 25% below PBEsol+U's in four oxides.", "By symmetry, the optical modes are A1g + Eg + 3T2g, seen in Raman spectra alone; 4T1u, seen in infrared spectra alone; and 2A2u + 2Eu + T1g + 2T2u, seen in neither.", "The lines are at their harmonic, transverse frequencies. Stability away from Γ wasn't calculated. Intensities are areas, averaged over directions and for a mole of the formula as it's written. A relative one has the largest as 100, and is null where symmetry forbids the line. Only the main shares of the kinetic energy are given. A line with no motion named may still stretch bonds.", "The remaining notes are on the crystal's structure and ground state.", "r²SCAN can choose the wrong magnetic order, or give one to a crystal that really has none."], "caution": "The crystal's structure or ground state is in some doubt; see the notes after the results.", "values": {"infrared_active_lines": 4, "strongest_line_cm-1": 267, "its_intensity_km_per_mol": 887, "total_intensity_km_per_mol": 1134, "highest_polar_longitudinal_frequency_cm-1": 297, "lines": [{"frequency_cm-1": 98, "symmetry": "T2u", "relative_intensity": null, "raman_active": false, "kinetic_energy": "Se 73%, Cr 27%"}, {"frequency_cm-1": 98, "symmetry": "T1u", "relative_intensity": 4, "raman_active": false, "kinetic_energy": "Se 46%, Zn 39%"}, {"frequency_cm-1": 109, "symmetry": "T2g", "relative_intensity": null, "raman_active": true, "kinetic_energy": "Zn 62%, Se 38%"}, {"frequency_cm-1": 145, "symmetry": "T1g", "relative_intensity": null, "raman_active": false, "kinetic_energy": "Se 100%"}, {"frequency_cm-1": 151, "symmetry": "Eu", "relative_intensity": null, "raman_active": false, "kinetic_energy": "Se 76%, Cr 24%"}, {"frequency_cm-1": 152, "symmetry": "Eg", "relative_intensity": null, "raman_active": true, "kinetic_energy": "Se 100%"}, {"frequency_cm-1": 178, "symmetry": "T2g", "relative_intensity": null, "raman_active": true, "kinetic_energy": "Se 92%"}, {"frequency_cm-1": 195, "symmetry": "T1u", "relative_intensity": 16, "raman_active": false, "kinetic_energy": "Zn 46%, Se 44%", "motion": "stretches Zn–Se"}, {"frequency_cm-1": 208, "symmetry": "A2u", "relative_intensity": null, "raman_active": false, "kinetic_energy": "Se 92%"}, {"frequency_cm-1": 220, "symmetry": "T2g", "relative_intensity": null, "raman_active": true, "kinetic_energy": "Se 70%, Zn 30%", "motion": "stretches Zn–Se"}, {"frequency_cm-1": 229, "symmetry": "A1g", "relative_intensity": null, "raman_active": true, "kinetic_energy": "Se 100%"}, {"frequency_cm-1": 236, "symmetry": "Eu", "relative_intensity": null, "raman_active": false, "kinetic_energy": "Cr 76%, Se 24%", "motion": "stretches Cr–Se"}, {"frequency_cm-1": 243, "symmetry": "T2u", "relative_intensity": null, "raman_active": false, "kinetic_energy": "Cr 73%, Se 27%", "motion": "stretches Cr–Se"}, {"frequency_cm-1": 267, "symmetry": "T1u", "relative_intensity": 100, "raman_active": false, "kinetic_energy": "Cr 75%, Se 24%", "motion": "stretches Cr–Se"}, {"frequency_cm-1": 291, "symmetry": "T1u", "relative_intensity": 8, "raman_active": false, "kinetic_energy": "Cr 79%, Se 21%", "motion": "stretches Cr–Se"}, {"frequency_cm-1": 300, "symmetry": "A2u", "relative_intensity": null, "raman_active": false, "kinetic_energy": "Cr 92%", "motion": "stretches Cr–Se"}]}, "structure": {"origin_choice": 2, "cell": {"a": 10.536}, "sites": [["Zn", "8a", 0.125, 0.125, 0.125], ["Cr", "16d", 0.5, 0.5, 0.5], ["Se", "32e", 0.2594, 0.2594, 0.2594]], "relaxed_in": "r²SCAN", "starting_structure": "a calculated one from the Materials Project"}, "measured": ["The measured highest infrared-active phonon that isn't an LO mode is about 300 cm⁻¹, at 295 K, by infrared reflectivity, on a single crystal (Rudolf et al., arXiv:0807.2935, 2008).", "A measured frequency includes anharmonicity, which a harmonic one leaves out, and a mode that the measurement doesn't see can lie higher."], "ground_state": {"method": "r²SCAN", "program": "dft", "energy_above_hull_meV_per_atom": 0, "magnetic_order": "ferromagnetic"}, "notes_on_the_results": {"notes": ["The Born charges, as means over directions and each element's atoms, are 2.28 for Zn, 2.00 for Cr and −1.57 for Se. A flat surface's strongest phonon polariton, at which the permittivity is −1, lies at 295 cm⁻¹.", "The remaining notes are on the crystal's structure and ground state.", "The gap depends on the magnetic order: on the k-points of the final runs in r²SCAN, an order with opposed spins at +9.0 meV per Cr has a gap about 0.4 eV wider than the given order's.", "Without a U, the gap in r²SCAN of a compound with moments on an open d shell can be several times too narrow."]}, "run_times": {"this_property": ["r²SCAN finite-difference Γ-point phonons with their ground state (14 atoms, 5×5×5 k-mesh, spin-polarised): 2.2 min on 16 vCPUs (AMD EPYC).", "r²SCAN single point with Berry-phase polarisation (14 atoms, 5×5×5 k-mesh, spin-polarised): 83 s on 4 vCPUs (AMD EPYC).", "r²SCAN single point with Berry-phase polarisation, 4 runs (14 atoms, 5×5×5 k-mesh, spin-polarised): 95 s to 2.0 min each on 16 vCPUs (AMD EPYC), summing to 7.3 min.", "HSE06 single point (14 atoms, 3×3×3 k-mesh, spin-polarised): 29 s on 16 vCPUs (AMD EPYC).", "HSE06 DFPT permittivity and Born charges with their ground state (14 atoms, 3×3×3 k-mesh, 6×6×6 k-mesh for the field's response in a reduced basis, 2×2×2 k-mesh for the exact exchange in that response, spin-polarised): 13 min on 32 vCPUs (AMD EPYC).", "Together these used 9.5 vCPU-hours."]}}